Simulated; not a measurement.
{"formula": "EuNiOSe", "space_group": "P4/nmm", "property": "magnetic ground state among collinear orders", "method": {"name": "r²SCAN", "program": "dft", "known_error": "On metals of V to Ni other than oxides and halides in our tests, it told rightly whether a magnet has a net moment or is an antiferromagnet in 82 of 96, made strong magnets' net moments 14% too large on average, and gave moments to 13 of 22 that have no magnetic order. Its competing phases and elements may have used any of our builds. Put on one zero, their energies agreed within 0.13 meV per atom in nine of ten, but about one magnetic run in fifty ended in another state."}, "notes": ["The moments are spins alone, and a site's is that within a sphere whose radius is about 0.4 of its atom's shortest bond.", "The polarisation is averaged over about 0.1 eV.", "Moments that are too large can reverse the polarisation's sign, as they do in iron.", "r²SCAN can make the volume of a compound of divalent Eu 5% too small. It also binds trivalent Eu too weakly, by about 0.6 eV for each Eu atom beyond its usual error, in our test against measurement.", "In our tests r²SCAN made most magnetic metals' net moments too large, a few by over half. A weak moment can be several times too large, and even a large one may not be real."], "caution": "Some of these results are doubtful; see the notes after them.", "values": {"magnetic_order": "ferrimagnetic", "kind_of_order_is_decided_in_this_method": true, "net_moment_μB_per_formula_unit": 5.01, "magnetisation_T": 0.85, "site_moments_μB": {"Eu": 6.17, "Ni": -1.07, "O": -0.11, "Se": -0.19}, "spin_polarisation_at_fermi_level_percent": 93, "list_of_orders": [{"order": "the ground state's order (spins opposed in none of the Eu–Eu pairs at 3.62 Å, none at 6.92 Å and all of the Eu–Ni pairs at 3.74 Å)", "energy_meV_per_magnetic_atom": -25}, {"order": "spins opposed in all of the Eu–Eu pairs at 3.62 Å, none at 6.92 Å and all of the Eu–Ni pairs at 3.74 Å (0.8 μB on Ni)", "energy_meV_per_magnetic_atom": -18.0}, {"order": "spins opposed in all of the Eu–Eu pairs at 3.62 Å, all at 6.92 Å and half of the Eu–Ni pairs at 3.74 Å (0.6 μB on Ni)", "energy_meV_per_magnetic_atom": -7.8}, {"order": "parallel spins (0.6 μB on Ni)", "energy_meV_per_magnetic_atom": 0}]}, "structure": {"origin_choice": 2, "cell": {"a": 3.937, "c": 8.808}, "sites": [["Eu", "2c", 0.25, 0.25, 0.3689], ["Ni", "2a", 0.75, 0.25, 0], ["O", "2b", 0.75, 0.25, 0.5], ["Se", "2c", 0.25, 0.25, 0.8394]], "relaxed_in": "r²SCAN", "starting_structure": "a guess, made by putting other elements into another crystal's structure, and relaxing or resizing it with learned potentials"}, "ground_state": {"method": "r²SCAN", "program": "dft", "energy_above_hull_meV_per_atom": 26}, "notes_on_the_results": {"notes": ["By their coarse meshes of k-points, the list's energies can be several meV off.", "Its Eu has a moment of about 6 μB, which marks it as trivalent, or nearly so. The real trivalent ion has no moment in its ground state, since its orbital moment, which is left out here, cancels its spin. r²SCAN also puts its one empty majority-spin 4f level at or just above the Fermi level, which closes any real gap or makes it far too narrow.", "Spins are parallel out to 3.62 Å, and opposed in all of the Eu–Ni pairs at 3.80 Å and in none of the Eu–Eu pairs at 3.94 Å.", "This is the lowest state found from 17 collinear starts. The list's distances and energies, per Eu or Ni atom, are from rougher runs with fewer k-points, on the structure to which parallel spins first relaxed. With the two compared states relaxed and with the full k-points, this state lies 29 meV per Eu or Ni atom below parallel spins. The list leaves out further states, from +0.1 up.", "Parallel spins gain 7.2 meV per Eu or Ni atom when they are relaxed from the opposed order's symmetrised structure and larger moments. That shifts atoms by up to 0.08 Å, and the gain includes any tilts or other moves that come with it. The comparison of the orders is with that state.", "The minority spin has a gap of 2.24 eV, with the Fermi level within 0.05 eV of its lower edge. r²SCAN puts europium's filled 4f states too high, which often closes a gap, and then makes its magnetic order and spin polarisation unreliable. In that functional the crystal's electrons nearly fill whole bands, so the real one may well be a semiconductor."]}}